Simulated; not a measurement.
{"formula": "La2YInO", "space_group": "P4/mmm", "property": "relaxed structure and formation energy", "method": {"name": "r²SCAN+rVV10", "program": "dft"}, "notes": ["A learned potential took the relaxation's first steps, and DFT finished it. No distortion of lower symmetry was looked for, except any that an order of spins or orbitals brings, so the crystal may be unstable against one.", "The hull is built from a list of measured and predicted phases of these elements, in the same method. Most of those were relaxed by a learned potential and then loosely by DFT, which in a few left the potential's cell as it was.", "In our tests the cohesive energies of 22 transition metals missed by 0.4 eV per atom on average, and a compound carries its elements' errors in proportion.", "The states at the Fermi level are averaged over about 0.1 eV.", "Our list of phases has no other structure of this formula, so none was compared."], "values": {"formation_energy_eV_per_atom": -1.594, "energy_above_hull_meV_per_atom": 28, "cohesive_energy_eV_per_atom": 5.25, "band_gap_eV": 0.0, "states_at_fermi_level_per_eV_per_atom": 0.64, "unenhanced_sommerfeld_coefficient_mJ_per_K2_per_mol_of_atoms": 1.51, "density_g_per_cm3": 6.72, "volume_Å3_per_atom": 24.6, "magnetic_order": "none", "dimensions_of_bonding": 3, "is_polar": false, "nearest_neighbours_Å": {"Y–O": 2.38, "La–O": 2.54, "La–In": 3.48}, "neighbours": {"La": "2 O at 2.54 Å (180° apart), 4 Y at 3.48 Å, 4 In at 3.48 Å and 4 La at 3.59 Å", "Y": "2 O at 2.38 Å (180° apart), 8 La at 3.48 Å and 4 In at 3.59 Å", "In": "8 La at 3.48 Å and 4 Y at 3.59 Å [cuboctahedron]", "O": "2 Y at 2.38 Å and 4 La at 2.54 Å [OY₂La₄ octahedron]"}, "lowest_mixture_of_other_formulas": [{"formula": "La3InO", "space_group": "Pm-3m", "share_of_atoms": 0.667, "formation_energy_eV_per_atom": -1.626, "structure_is_by_analogy": true}, {"formula": "Y3InO", "space_group": "Pm-3m", "share_of_atoms": 0.333, "formation_energy_eV_per_atom": -1.613, "structure_is_by_analogy": true}], "energy_above_that_mixture_meV_per_atom": 28}, "structure": {"cell": {"a": 5.081, "c": 4.764}, "sites": [["La", "2e", 0, 0.5, 0.5], ["Y", "1a", 0, 0, 0], ["In", "1c", 0.5, 0.5, 0], ["O", "1b", 0, 0, 0.5]], "relaxed_in": "r²SCAN+rVV10", "before_relaxation": {"source": "a calculated one from the Alexandria database", "space_group": "P4/mmm", "cell": {"a": 5.099, "c": 4.826}, "sites": [["La", "2e", 0, 0.5, 0.5], ["Y", "1a", 0, 0, 0], ["In", "1c", 0.5, 0.5, 0], ["O", "1b", 0, 0, 0.5]]}}, "notes_on_the_results": {"notes": ["The formation energy is relative to double hcp La, hcp Y (ferromagnetic in r²SCAN+rVV10, unlike the real metal; the moments lower that metal by about 40 meV per Y atom), fcc In and O₂ molecules.", "No lower state came from starting with parallel spins."], "on_the_method": {"known_error": "On compounds with a large volume per atom in our tests, it missed measured formation enthalpies by 0.06 eV per atom and volumes by 1.7% on average. Its competing phases and elements may have used any of our builds. Put on one zero, their energies agreed within 0.13 meV per atom in nine of ten, but about one magnetic run in fifty ended in another state."}}, "run_times": {"relaxation_and_ground_state": ["The learned potential PET-MAD, first guess at the structure, which DFT may not use (5 atoms): 13 s on 4 vCPUs (AMD EPYC).", "r²SCAN+rVV10 single point, 5 runs (5 atoms): from 4 s (250 k-points, light settings) to 10 s (5×5×5 k-mesh, spin-polarised) on 4 vCPUs (AMD EPYC), summing to 36 s.", "r²SCAN+rVV10 relaxation (5 atoms, 288 k-points, 5 steps): 14 s on 4 vCPUs (AMD EPYC).", "r²SCAN+rVV10 relaxation (5 atoms, 686 k-points, 4 steps): 9 s on 16 vCPUs (AMD EPYC).", "r²SCAN+rVV10 single point with band energies (5 atoms, 360 k-points, bands at 183 k-points): 10 s on 4 vCPUs (AMD EPYC).", "Together these used 7.3 vCPU-minutes."]}}